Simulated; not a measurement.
{"formula": "Cs2NpSe2Br2", "space_group": "I4/mmm", "property": "magnetic ordering temperature, exchange couplings and magnons", "method": {"name": "r²SCAN linear response, with a classical Monte Carlo", "program": "The DFT code and UppASD 6.0.2", "known_error": "Our tests had too few crystals with such spins to give its error."}, "notes": ["These values belong to the calculated collinear order, which may well not be the real one, and another order would have others.", "The spins are turned slightly, with all the electrons free to relax, and the energy is mapped on E = −Σ J e·e over pairs of unit vectors, so a positive J favours parallel spins.", "The response is on a k-mesh of 36 points, with 292 empty bands and a smearing of 0.05 eV.", "The Curie–Weiss temperature is much rougher than an ordering temperature, and can have the wrong sign where couplings compete.", "With the same couplings, quantum spins S would have mean-field and Curie–Weiss temperatures (S + 1)/S times as large as these classical ones.", "The remaining notes are on the crystal's structure and ground state.", "A partly filled 5f shell has several states in r²SCAN, and a calculation can end in one that is up to 0.1 eV per atom above the lowest, with another gap and another ranking of the magnetic orders.", "The ground state's moments on neptunium are the spins alone, without the orbital moments that spin–orbit coupling brings. The real moments on neptunium, and their order, may be quite different, or they may vanish.", "r²SCAN puts the filled 5f levels of neptunium too high and the empty ones too low, so the real gap may be much wider than r²SCAN's.", "r²SCAN+rVV10 can choose the wrong magnetic order, or give one to a crystal that really has none."], "caution": "Some of these results are doubtful; see the notes after them.", "values": {"neel_temperature_K": null}, "structure": {"cell": {"a": 5.493, "c": 18.04}, "sites": [["Cs", "4e", 0, 0, 0.3605], ["Np", "2a", 0, 0, 0], ["Se", "4c", 0, 0.5, 0], ["Br", "4e", 0, 0, 0.1601]], "relaxed_in": "r²SCAN+rVV10", "starting_structure": "a calculated one from the Alexandria database"}, "ground_state": {"method": "r²SCAN+rVV10", "program": "dft", "energy_above_hull_meV_per_atom": 76, "magnetic_order": "antiferromagnetic"}, "notes_on_the_results": {"notes": ["Because of the f moments of Np, none of the figures below is given as a value.", "In this calculation it is an insulator. Its spins are Np 3.05 μB, with what they induce around them. Spin–orbit coupling is left out, and the functional describes the f moments of Np badly, so what follows may be far from the truth.", "The chief couplings in meV, each with the first atom's number of such neighbours and how their spins lie: Np–Np −3.38 (4 at 5.49 Å, 75% opposed), +0.20 (2 at 7.77 Å, parallel), +0.11 (2 at 7.77 Å, opposed), −0.42 (4 at 10.99 Å, half opposed).", "All of one atom's couplings add up to: Np +6.30 meV. In such a sum each counts as positive where it favours this order. The model fades them out between 7 and 14 Å, and each sum is of the faded ones, though the chief couplings are given whole. Pairs that the crystal's symmetry relates have different couplings in this order, which no Heisenberg model on a rigid lattice would give. The couplings are therefore averaged, and then add up to: Np +6.77 meV. In the model, parallel spins lie 10 meV per spin above this order, with the structure held.", "Cooled in UppASD, the model ends in a spiral or canted state, 3.3 meV per spin below this order. That gain is 49.6% of the cooled state's energy. In that state the Np–Np pairs at 5.49 Å that are parallel in this order have a mean cosine of −1.00, and the Np–Np pairs at 10.99 Å that are opposed in this order have a mean cosine of +1.00. That is for the averaged couplings. With those that were calculated, a small turn lowers this order's energy markedly, so a canted state or another order may lie lower.", "In a classical Monte Carlo (UppASD) the cooled state orders at 21 K, against 52 K in mean field. That state isn't the collinear order that was calculated. Couplings from small turns may not hold so far from the calculated order, so they suggest only that turning some spins would lower it. In one direction its order has next to no stiffness, since its layers or chains are hardly coupled or since couplings cancel, and a lone layer or chain of such spins never quite orders. So the Monte Carlo's figure is only an estimate: the temperature at which the order spreads across the finite sample that was simulated, or across one of its layers. Whether and where the real crystal orders would depend on its anisotropy and on quantum fluctuations, which are left out. The Curie–Weiss temperature is −53 K for these classical spins.", "In our tests this response put near neighbours' couplings up to about 4 meV too far in favour of the order that it started from. With couplings as weak as these, that can decide whether the order is stable, and raise its temperature and its magnons' energies and speeds.", "The remaining notes are on the crystal's structure and ground state.", "The ground state's band edges weren't searched for again with spin–orbit coupling, so its gap with that may be too wide."]}, "run_times": {"this_property": ["r²SCAN single point (28 atoms, 3×3×3 k-mesh, spin-polarised, light settings): 7.7 min on 16 vCPUs (Intel Xeon).", "r²SCAN single point with exchange couplings (28 atoms, 36 k-points, spin-polarised): 37 min on 32 vCPUs (Intel Xeon).", "UppASD, classical Heisenberg Monte Carlo temperature scan with the model's ground state (4 spins and 88 couplings per cell, supercells of some thousands of spins): 2.2 min on 16 vCPUs (AMD EPYC).", "Together these used 23 vCPU-hours."]}}